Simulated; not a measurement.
{"formula": "Mg8PdAu2", "space_group": "C2/m", "property": "Mössbauer parameters", "of": {"nucleus": "197Au"}, "method": {"name": "r²SCAN", "program": "dft", "known_error": "Those of linear gold(I) were 11 to 38% too small, and those of square-planar gold(III) up to 1.9 mm/s off, most of all where the measured one is near zero."}, "notes": ["Spin–orbit coupling is left out, which can move the gradients at and beside Au. In our tests it moved some heavy elements' by next to nothing, and Bi's in Bi₂Se₃ by over half.", "Where the asymmetry is near 1, the signs and Vzz's axis say little.", "The line was fitted to shifts from −1.47 to +2.45 mm/s, so one outside that range may be further off."], "values": {"sites": {"Au": {"isomer_shift_mm_per_s": null, "quadrupole_splitting_mm_per_s": 1.06, "Vzz_1e21_V_per_m2": 8.95, "asymmetry": 0.85, "Vzz_axis": "at 85° to its shortest bond (to Mg)"}}}, "structure": {"cell": {"a": 15.324, "b": 4.591, "c": 6.513, "beta": 112.14}, "sites": [["Mg", "4i", 0.1026, 0, 0.4387], ["Mg", "4i", 0.164, 0, 0.9358], ["Mg", "4i", 0.3109, 0, 0.7325], ["Mg", "4i", 0.4782, 0, 0.2205], ["Pd", "2a", 0, 0, 0], ["Au", "4i", 0.3193, 0, 0.3197]], "relaxed_in": "r²SCAN", "starting_structure": "a calculated one from the Alexandria database"}, "ground_state": {"method": "r²SCAN", "program": "dft", "energy_above_hull_meV_per_atom": 32, "magnetic_order": "none"}, "notes_on_the_results": {"notes": ["The parameters are for atoms at rest. Velocities are for the γ ray of 77.3 keV. The splitting has the sign of eQVzz, for the ground level's tabulated quadrupole moment Q of +547 mb (Stone, IAEA, INDC(NDS)-0833, 2021).", "At Au the isomer shift comes out as +5.53 mm/s.", "At Au, a coarser mesh of k-points changes the quadrupole splitting by 0.07 mm/s.", "By Löwdin's projections in the DFT code, Au's d orbitals hold 9.83 electrons, and dxy + dx²−y² − (dxz + dyz)/2 − dz² is −0.01, with z along the axis of Vzz. These counts move charge from anions to cations, so they compare only between sites with like neighbours, and to about 0.03 electron. A positive imbalance makes Vzz more positive, but uneven p orbitals, which aren't counted, often outweigh it.", "The isomer shift is against a source in Pt, from the density at the nucleus by a straight line that is fitted to the measured shifts of 12 sites. It misses those by nearly a fifth of their range, so the shift isn't given as a value."]}, "run_times": {"this_property": ["r²SCAN single point with electric field gradients (11 atoms, 960 k-points): 3.3 min on 4 vCPUs (Intel Xeon).", "r²SCAN single point with electric field gradients on a coarser k-mesh as a check (11 atoms, 480 k-points): 84 s on 4 vCPUs (Intel Xeon).", "r²SCAN single point (11 atoms, 432 k-points): 20 s on 16 vCPUs (AMD EPYC).", "Together these used 24 vCPU-minutes."]}}